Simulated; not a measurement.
{"formula": "CaGa2O4", "space_group": "Pnma", "property": "band gap under pressure", "method": {"name": "r²SCAN, from cells of slightly less and more volume with the shape and atoms relaxed, at 0 K", "program": "dft", "known_error": "In our tests of r²SCAN on nine mostly stiff crystals without moments, the gap's dE/d ln V was on average 1.0 eV from the measured one and its dE/dP 7 meV per GPa, though a soft crystal's error per GPa can be many times that."}, "notes": ["The remaining notes are on the crystal's structure and ground state.", "A real form can lie above another if it is made at high pressure or temperature. DFT can also misrank two forms, as r²SCAN puts rutile above anatase, and hcp Co above bcc.", "The gap in r²SCAN is typically 20 to 30% too narrow, by our tests."], "values": {"gap_slope_with_pressure_meV_per_GPa": 48.6, "gap_slope_with_log_volume_eV": -9.21, "least_direct_gap_slope_with_log_volume_eV": -9.53, "hydrostatic_bulk_modulus_GPa": 189}, "structure": {"cell": {"a": 9.115, "b": 2.984, "c": 10.565}, "sites": [["Ca", "4c", 0.2426, 0.25, 0.1547], ["Ga", "4c", 0.0645, 0.25, 0.3885], ["Ga", "4c", 0.0821, 0.25, 0.8959], ["O", "4c", 0.0818, 0.25, 0.5721], ["O", "4c", 0.2958, 0.25, 0.8394], ["O", "4c", 0.3824, 0.25, 0.5222], ["O", "4c", 0.4732, 0.25, 0.2836]], "relaxed_in": "r²SCAN", "starting_structure": "a calculated one from the Materials Project"}, "ground_state": {"method": "r²SCAN", "program": "dft", "energy_above_hull_meV_per_atom": 8, "band_gap_eV": 4.06, "magnetic_order": "none"}, "notes_on_the_results": {"notes": ["With 2% less and more volume (steps of 0.02 in ln V), and the shape and atoms relaxed, the pressure changes by +3.96 and −3.61 GPa, which is a bulk modulus of 189 GPa. Each 1% of volume changes a by 0.39%, b by 0.30% and c by 0.30%.", "The r²SCAN gap changes by +187 meV when squeezed and by −182 meV when stretched, so dE/d ln V is −9.21 eV and dE/dP is 48.6 meV per GPa.", "The least direct gap changes by +193 meV when squeezed and by −188 meV when stretched, so its dE/d ln V is −9.53 eV and its dE/dP is 50.3 meV per GPa.", "The remaining notes are on the crystal's structure and ground state.", "The crystal lies 8 meV per atom above another structure of this formula, a measured one (COD 2002270) in space group Pna2_1."]}, "run_times": {"this_property": ["r²SCAN relaxation in a fixed cell, 6 runs (28 atoms, 132 k-points): from 16 s to 24 s (both of those: 4 steps) on 16 vCPUs, summing to 1.9 min.", "r²SCAN single point with band energies, 3 runs (28 atoms, 40 k-points): from 8 s (bands at 26 k-points) to 13 s (bands at 47 k-points) on 16 vCPUs (AMD EPYC), summing to 33 s.", "Together these used 40 vCPU-minutes."]}}